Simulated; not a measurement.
{"series": "Loss of X from MoF4X as a radical, in the gas", "what_changes": "the ligand X", "about": "These values are gathered from the members' own records, and the series may have further members that aren't given here. A pair of members is compared in the methods that have both. The methods disagree on it if two put it in opposite orders, each by more than any stated margin, and it's otherwise too close to tell if one is within that margin. Signs are counted likewise. A percentage is null where the mean size is within the margin. Agreement between methods doesn't show that they're right.", "quantities": [{"quantity": "the reaction's enthalpy at 298 K, in kJ/mol", "methods_and_checks": ["Single points, in Gaussian bases, on PBE0-D3(BJ) structures, with shared vibrational and spin–orbit terms. CCSD(T) is in a triple-zeta basis, with MP2's correction to quadruple zeta. A member may never have been made. The check that follows covers only the members that are marked as within it. On 30 measured transition metals' bond enthalpies (nearly all to F, Cl or methyl, and none of them to Zr or Hf), ωB97M-V is off by a mean of 18 kJ/mol (4.8%), and passes the marks that were set beforehand."], "members": [{"member": "MoF5 (X = F)", "note": "It's within the check.", "ωB97M-V": 386.5, "PBE0-D3(BJ)": 383.2, "r²SCAN-D4": 424.3, "ωB97M(2)": 395.7, "CCSD(T)": 384.4}, {"member": "MoF4Cl (X = Cl)", "note": "It's within the check.", "ωB97M-V": 254.3, "PBE0-D3(BJ)": 262.3, "r²SCAN-D4": 296.5, "ωB97M(2)": 265.6, "CCSD(T)": 253.4}, {"member": "MoF4(OH) (X = OH, hydroxo)", "ωB97M-V": 323.9, "PBE0-D3(BJ)": 323.6, "r²SCAN-D4": 354.7, "ωB97M(2)": 339.7, "CCSD(T)": 331.1}], "agreement": {"margin": 4.0, "all methods": {"on_each_member's_sign": {"agree": 3, "disagree": 0}, "on_each_pair's_order": {"agree": 3, "disagree": 0}}, "PBE0-D3(BJ) against ωB97M-V": {"on_each_member's_sign": {"agree": 3, "disagree": 0}, "on_each_pair's_order": {"agree": 3, "disagree": 0}, "mean_difference": 1.47, "mean_absolute_difference_as_percent_of_the_mean_size": 1.2, "mean_absolute_difference_in_changes_between_members_as_percent_of_their_mean_size": 8.5}, "r²SCAN-D4 against ωB97M-V": {"on_each_member's_sign": {"agree": 3, "disagree": 0}, "on_each_pair's_order": {"agree": 3, "disagree": 0}, "mean_difference": 36.9, "mean_absolute_difference_as_percent_of_the_mean_size": 11.5, "mean_absolute_difference_in_changes_between_members_as_percent_of_their_mean_size": 8.6}, "ωB97M(2) against ωB97M-V": {"on_each_member's_sign": {"agree": 3, "disagree": 0}, "on_each_pair's_order": {"agree": 3, "disagree": 0}, "mean_difference": 12.1, "mean_absolute_difference_as_percent_of_the_mean_size": 3.8, "mean_absolute_difference_in_changes_between_members_as_percent_of_their_mean_size": 5.0}, "CCSD(T) against ωB97M-V": {"on_each_member's_sign": {"agree": 3, "disagree": 0}, "on_each_pair's_order": {"agree": 3, "disagree": 0}, "mean_difference": 1.4, "mean_absolute_difference_as_percent_of_the_mean_size": 1.1, "mean_absolute_difference_in_changes_between_members_as_percent_of_their_mean_size": 7.0}}}, {"quantity": "the length of the bond that breaks, in Å", "methods_and_checks": ["Relaxed in PBE0-D3(BJ), in the DFT code. On 33 measured gas-phase bond lengths, PBE0-D3(BJ) is off by a mean of 0.009 Å (0.5%), and passes the marks that were set beforehand."], "members": [{"member": "MoF5 (X = F)", "PBE0-D3(BJ)": 1.863}, {"member": "MoF4Cl (X = Cl)", "PBE0-D3(BJ)": 2.213}, {"member": "MoF4(OH) (X = OH, hydroxo)", "PBE0-D3(BJ)": 1.835}]}]}